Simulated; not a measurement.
{"formula": "AgIrF6", "space_group": "R-3", "property": "magnetic ground state among collinear orders", "method": {"name": "r²SCAN", "program": "The DFT code, and the DFT code for spin–orbit coupling, in r²SCAN's locally collinear form", "known_error": "On insulators without a U in our tests, it told rightly whether a magnet has a net moment or is an antiferromagnet in 124 of 135, missed measured ordered moments by 0.4 μB on average, and gave an order to 9 of 22 that really have none. Its competing phases and elements may have used one too. Put on one zero, their energies agreed within 0.13 meV per atom in nine of ten, but about one magnetic run in fifty ended in another state."}, "notes": ["The moments are spins alone, and a site's is that within a sphere whose radius is about 0.4 of its atom's shortest bond. That holds only a third to three quarters of a 4d or 5d ion's spin.", "The values with spin–orbit coupling rest on a further run, with no atom moved and the spins started along c. All the others leave it out.", "The ground state's two gaps alone don't show whether spin–orbit coupling has inverted the bands.", "The magnetic orders were compared without spin–orbit coupling, which is strong on Ir, and can change which is lowest."], "caution": "Some of these results are doubtful; see the notes after them.", "structure": {"cell": {"a": 5.176, "c": 15.009}, "sites": [["Ag", "3a", 0, 0, 0], ["Ir", "3b", 0, 0, 0.5], ["F", "18f", 0.0232, 0.3099, 0.4263]], "relaxed_in": "r²SCAN", "starting_structure": "a calculated one, made by putting other elements into a structure from the Materials Project or the Crystallography Open Database and relaxing it with the learned potential PET-OMat"}, "values": {"magnetic_order": "antiferromagnetic", "kind_of_order_is_decided_in_this_method": null, "net_moment_μB_per_formula_unit": 0.0, "site_moments_μB": {"Ir": [0.8, -0.8], "F": [0.13, -0.13, 0.07, -0.07]}, "with_spin_orbit": {"sizes_of_spin_moments_μB": {"Ir": 0.66}}, "without_it_on_the_same_k_points": {"sizes_of_spin_moments_μB": {"Ir": 0.81}}, "list_of_orders": [{"order": "parallel spins", "energy_meV_per_magnetic_atom": 0}, {"order": "spins opposed in 1/3 of the Ir–Ir pairs at 5.14 Å and 2/3 at 5.80 Å", "energy_meV_per_magnetic_atom": 27}, {"order": "spins opposed in 2/3 of the Ir–Ir pairs at 5.14 Å and 2/3 at 5.80 Å", "energy_meV_per_magnetic_atom": 28}, {"order": "the ground state's order (spins opposed in 2/3 of the Ir–Ir pairs at 5.14 Å and 1/3 at 5.80 Å)", "energy_meV_per_magnetic_atom": 31}]}, "ground_state": {"method": "r²SCAN", "program": "The DFT code, and the DFT code for spin–orbit coupling, in r²SCAN's locally collinear form", "energy_above_hull_meV_per_atom": 0}, "notes_on_the_results": {"notes": ["By their coarse meshes of k-points, the list's energies can be several meV off.", "Spins are opposed in 2/3 of the Ir–Ir pairs at 5.18 Å and in 1/3 at 5.83 Å. The spins form alternating (101) layers, 4.3 Å apart.", "This is the lowest state found from 14 collinear starts. The list's distances and energies, per Ir, are from rougher runs with fewer k-points, on the structure relaxed from parallel spins. With the two compared states relaxed and with the full k-points, this state lies 1.0 meV per Ir below parallel spins. The list leaves out further states, from +32 up.", "The starting structure's symmetry leaves electrons in a partly filled degenerate level, which this order's lower symmetry splits. Parallel spins weren't found with the same distortion, so the small difference between the two may hold more than a coupling of the spins.", "In its magnetic order, a distortion strains the crystal by up to 1.6% and shifts atoms by up to 0.04 Å, which is averaged out in the structure that is given. Before that averaging, Ir has 6 F (2 at 1.87 and 4 at 1.92 Å).", "Without a U, the gap in r²SCAN of a compound with moments on an open d shell can be several times too narrow.", "The two runs' gaps are 0.15 eV with the coupling and 0.26 eV without it. The gap with the coupling is given as it stands, so its difference from the ground state's own gap includes the change of PAW data. The run with the coupling was started afresh, and also from larger moments. The starts ended within 0.1 meV per atom of each other, and the first is given. The spins' common axis was held where it started, and another may be lower in energy.", "With spin–orbit coupling, Ir's spin density can point many ways within each atom, and r²SCAN has no unique form for that. The run with it takes the locally collinear form, which follows the spin's direction at each point. The gap and Ir's spin can depend strongly on that choice, and on the code. The projected form, which is the DFT code's default and takes only the spin along one axis, tends to give narrower gaps, and the multicollinear form wider ones. None is known to be the most accurate.", "The integral of the spin density's size, whatever its direction, is 1.59 μB per formula unit with the coupling and 1.88 without it."]}}